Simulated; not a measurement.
{"formula": "EuIrAgH6", "space_group": "F-43m", "property": "phonon spectrum", "method": {"name": "harmonic phonons by finite displacements in r²SCAN", "program": "The DFT code for the forces and phonopy 4.13 for the interpolation, with our own scripts for the force constants and sums", "known_error": "In our tests of r²SCAN on magnetic insulators, mostly with a U, the highest optical frequency at Γ, without any longitudinal shift, was typically 1% from the measured one and at worst 35% (17 crystals), and the entropy, which lacks the spins' part, up to 22% too low (4)."}, "notes": ["The force constants are from frozen waves at 3 distinct wavevectors, on a superlattice that is at least 10 Å across.", "The sums over the modes are given whether or not the crystal survives to each temperature, and leave out anharmonicity, thermal expansion and the spins' part.", "An instability between the calculated wavevectors could be missed, as could a weak one to a uniform strain.", "The Debye temperature is that of a Debye spectrum with the same mean frequency, and can lie far from the usual one, which rests on the sound waves.", "The dispersion's lines are in the reciprocal axes of the conventional cell, and run from Γ up to the wave that doubles the primitive cell. A point with * is interpolated, which is least sure for the lowest branches, and can make a real mode imaginary. Without the LO–TO splitting, its longitudinal modes may be too low at ζ = 0, and any interpolated point is less sure.", "The values leave out spin–orbit coupling.", "The remaining notes are on the crystal's structure and ground state.", "r²SCAN can make the volume of a compound of divalent Eu 5% too small.", "r²SCAN puts europium's filled 4f states too high, so the real gap may be much wider than r²SCAN's.", "With spin–orbit coupling a gap in r²SCAN is usually too narrow, so it needn't be nearer the real one than the gap without.", "r²SCAN can choose the wrong magnetic order, or give one to a crystal that really has none."], "caution": "Some of these results are doubtful; see the notes after them.", "values": {"has_imaginary_modes": false, "highest_frequency_cm-1": 2018, "optical_frequencies_at_gamma_cm-1": [56, 56, 56, 127, 127, 127, 273, 273, 273, 735, 735, 735, 850, 850, 850, 934, 934, 934, 1681, 1681, 1681, 1994, 1994, 2018], "frequencies_at_zone_boundary_cm-1": {"L": [41, 41, 55, 55, 57, 111, 124, 125, 125, 296, 344, 344, 716, 716, 748, 849, 857, 857, 935, 935, 942, 1646, 1646, 1745, 2000, 2000, 2005], "X": [45, 45, 49, 64, 64, 121, 123, 124, 124, 289, 368, 368, 714, 714, 747, 855, 855, 855, 937, 937, 942, 1673, 1673, 1690, 1992, 1999, 2006]}, "dispersion_cm-1": {"(ζ, 0, 0)": {"ζ = 0": [0, 0, 0, 56, 56, 56, 127, 127, 127, 273, 273, 273, 735, 735, 735, 850, 850, 850, 934, 934, 934, 1681, 1681, 1681, 1994, 1994, 2018], "ζ = 1/2*": [37, 37, 54, 59, 59, 77, 125, 125, 131, 281, 323, 323, 725, 725, 741, 853, 853, 853, 936, 936, 938, 1677, 1677, 1683, 1993, 2001, 2011], "ζ = 1": [45, 45, 49, 64, 64, 121, 123, 124, 124, 289, 368, 368, 714, 714, 747, 855, 855, 855, 937, 937, 942, 1673, 1673, 1690, 1992, 1999, 2006]}, "(ζ, ζ, 0)": {"ζ = 0": [0, 0, 0, 56, 56, 56, 127, 127, 127, 273, 273, 273, 735, 735, 735, 850, 850, 850, 934, 934, 934, 1681, 1681, 1681, 1994, 1994, 2018], "ζ = 1/2*": [45, 47, 49, 54, 76, 90, 123, 124, 131, 301, 338, 342, 716, 720, 745, 852, 854, 857, 935, 937, 940, 1646, 1680, 1710, 2000, 2000, 2006], "ζ = 1": [45, 45, 49, 64, 64, 121, 123, 124, 124, 289, 368, 368, 714, 714, 747, 855, 855, 855, 937, 937, 942, 1673, 1673, 1690, 1992, 1999, 2006]}, "(ζ, ζ, ζ)": {"ζ = 0": [0, 0, 0, 56, 56, 56, 127, 127, 127, 273, 273, 273, 735, 735, 735, 850, 850, 850, 934, 934, 934, 1681, 1681, 1681, 1994, 1994, 2018], "ζ = 1/4*": [31, 31, 52, 55, 55, 76, 126, 126, 129, 285, 309, 309, 726, 726, 741, 849, 853, 853, 934, 934, 938, 1663, 1663, 1712, 1997, 1997, 2013], "ζ = 1/2": [41, 41, 55, 55, 57, 111, 124, 125, 125, 296, 344, 344, 716, 716, 748, 849, 857, 857, 935, 935, 942, 1646, 1646, 1745, 2000, 2000, 2005]}}, "density_of_states": {"bin_width_cm-1": 200, "percent_of_modes": [33, 11, 0, 11, 22, 0, 0, 0, 11, 5, 7]}, "mean_frequency_cm-1": 752, "mean_frequency_by_element_cm-1": {"Eu": 101, "Ir": 118, "Ag": 51, "H": 1083}, "debye_temperature_of_the_mean_frequency_K": 1443, "widest_gap_cm-1": 704, "branch_groups": [{"branches": 9, "range_cm-1": [0, 132], "kinetic_energy_percent": {"Ag": 33, "Eu": 33, "Ir": 33}}, {"branches": 3, "range_cm-1": [273, 368], "kinetic_energy_percent": {"H": 100}}, {"branches": 3, "range_cm-1": [713, 748], "kinetic_energy_percent": {"H": 99}}, {"branches": 3, "range_cm-1": [849, 857], "kinetic_energy_percent": {"H": 100}}, {"branches": 3, "range_cm-1": [934, 942], "kinetic_energy_percent": {"H": 100}}, {"branches": 3, "range_cm-1": [1646, 1745], "kinetic_energy_percent": {"H": 99}}, {"branches": 3, "range_cm-1": [1992, 2018], "kinetic_energy_percent": {"H": 100}}], "zero_point_energy_meV_per_atom": 139.9, "vibrational_free_energy_meV_per_atom": {"50 K": 139, "100 K": 136, "200 K": 124, "298 K": 106, "600 K": 27, "1000 K": -122}, "vibrational_entropy_J_per_K_mol_atoms": {"50 K": 3.9, "100 K": 8.5, "200 K": 14.8, "298 K": 19.5, "600 K": 30.5, "1000 K": 40.7}, "isochoric_heat_capacity_J_per_K_mol_atoms": {"50 K": 5.4, "100 K": 7.9, "200 K": 10.6, "298 K": 13.0, "600 K": 18.3, "1000 K": 21.6}, "isochoric_specific_heat_at_298_K_J_per_g_K": 0.256, "mean_on_site_force_constant_N_per_m": {"Eu": 111, "Ir": 493, "Ag": 19, "H": 89}, "rms_displacement_along_one_axis_at_298_K_Å": {"Eu": 0.095, "Ir": 0.089, "Ag": 0.17, "H": 0.187}, "rms_displacement_along_one_axis_at_0_K_Å": {"Eu": 0.036, "Ir": 0.033, "Ag": 0.057, "H": 0.151}}, "structure": {"cell": {"a": 7.217}, "sites": [["Eu", "4a", 0, 0, 0], ["Ir", "4c", 0.25, 0.25, 0.25], ["Ag", "4b", 0.5, 0.5, 0.5], ["H", "24g", 0.018, 0.25, 0.25]], "relaxed_in": "r²SCAN", "starting_structure": "a calculated one, made by putting other elements into a structure from the Materials Project or the Crystallography Open Database and relaxing it with the learned potential PET-OMat"}, "ground_state": {"method": "r²SCAN", "program": "dft", "energy_above_hull_meV_per_atom": 0, "magnetic_order": "ferromagnetic"}, "notes_on_the_results": {"notes": ["With so small a gap the electrons are smeared by 0.15 eV, as a metal's are, which can put some of them across it.", "The band gap in r²SCAN is too small for Born charges, so the LO–TO splitting is left out near Γ, and the top of each band of modes may be too low. So may the highest frequency, and any gap between the bands may be too wide or not be real.", "The zone's boundary is listed only where a wave doubles the cell. The softest mode there has 42% of its kinetic energy on Ag, 33% on Ir and 23% on Eu, and moves the atoms mostly across the wavevector.", "The forces are those of its calculated ferromagnetic order at 0 K."]}, "run_times": {"this_property": ["r²SCAN single point (9 atoms, 864 k-points, spin-polarised): 22 s on 4 vCPUs (Intel Xeon).", "r²SCAN single point, 15 runs (spin-polarised): from 37 s (9 atoms, 864 k-points) to 1.9 min (18 atoms, 432 k-points) on 16 vCPUs (Intel Xeon), summing to 20 min.", "phonopy, phonon spectrum and thermal properties from given force constants (9 atoms): 2 s on 4 vCPUs (AMD EPYC).", "phonopy, phonon density of states from given force constants (9 atoms): 2 s on 4 vCPUs (AMD EPYC).", "phonopy, phonon dispersion from given force constants (9 atoms): 2 s on 4 vCPUs (AMD EPYC).", "Together these used 5.3 vCPU-hours."]}}